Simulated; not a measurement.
{"formula": "Ta5VFe4", "space_group": "P4/mmm", "property": "Bader charges", "method": {"name": "r²SCAN, with Bader's analysis of the density", "program": "our DFT code", "known_error": "In our tests on over 100 crystals, our DFT code's and VASP's mean charges of an element differed by 0.01 e in the median, and by about 0.3 e at most, in perchlorates, where our DFT code's match a calculation with all the electrons."}, "notes": ["Sites are numbered by element in the order of the structure's list, and are given only where an element's atoms differ by 0.05 e or more.", "A Bader charge is not an oxidation state: in a salt it's usually smaller, and in an alloy it also counts how the atoms share the space.", "Our own script averages the atoms' charges, and gives any maximum of the density on a bond between two like atoms of a non-metal or metalloid to those atoms.", "Electrons between the atoms, as in an electride, count as an atom's unless the density has a maximum there.", "The values leave out spin–orbit coupling.", "The remaining notes are on the crystal's structure and ground state.", "r²SCAN puts the magnetic metals Cr, Fe and Co too low in energy beside many of their compounds, so one that has been made can seem unstable, most of all where that element is among its competing phases.", "r²SCAN can give a metal moments that are too large, or that the real one lacks, and can choose the wrong order."], "caution": "The crystal's structure or ground state is in some doubt; see the notes after the results.", "structure": {"cell": {"a": 3.071, "c": 15.525}, "sites": [["Ta", "1a", 0, 0, 0], ["Ta", "2g", 0, 0, 0.1971], ["Ta", "2g", 0, 0, 0.3943], ["V", "1d", 0.5, 0.5, 0.5], ["Fe", "2h", 0.5, 0.5, 0.0991], ["Fe", "2h", 0.5, 0.5, 0.2948]], "relaxed_in": "r²SCAN", "starting_structure": "a calculated one from the Alexandria database"}, "values": {"mean_charges_e": {"Ta": 0.61, "V": 0.32, "Fe": -0.84}, "charges_of_unlike_sites_e": {"Ta1": 0.84, "Ta2": 0.84, "Ta3": 0.26}, "mean_basin_volumes_Å3": {"Ta": 15.5, "V": 12.1, "Fe": 14.2}}, "ground_state": {"method": "r²SCAN", "program": "our DFT code", "energy_above_hull_meV_per_atom": 61, "magnetic_order": "ferrimagnetic", "kind_of_order_is_decided_in_this_method": false}, "notes_on_the_results": {"notes": ["The remaining notes are on the crystal's structure and ground state.", "The magnetic order is undecided, since the lowest states are too close to rank with confidence."]}, "run_times": {"this_property": ["Our DFT code, r²SCAN single point with Bader charges (10 atoms, 576 k-points, spin-polarised): 2.1 min on 4 vCPUs (AMD EPYC)."]}}